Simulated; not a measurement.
{"material": "amorphous Al₅₀B₅₀ oxide", "nominal_atomic_percent": {"Al": 20.0, "B": 20.0, "O": 60.0}, "how_its_cells_were_made": "The learned potential PET-MAD-S 1.6 cooled 6 melts of about 100 atoms (starting temperature 3200 to 3600 K) at 88 to 99 K/ps, with its pressure corrected to DFT's, to 45% of their starting temperature, and then to 300 K in a few ps. VASP, in r²SCAN+rVV10 without spin, then relaxed each glass's atoms and volume at 0 K. Springs kept the hot anions from pairing. So fast a quench leaves more disorder than a real glass has, and the composition may really crystallise or unmix.", "cell": "Number 2 of 6. One cell's values scatter about the glass's.", "atoms_in_the_cell": {"Al": 20, "B": 20, "O": 60}, "structure": {"method": "A learned potential's quench, last relaxed in r²SCAN+rVV10 by our DFT code.", "cubic_cell_side_angstrom": 10.399, "positions_angstrom": {"Al": [[8.95, 8.47, 5.35], [8.65, 8.12, 8.83], [0.99, 3.64, 6.71], [7.83, 5.26, 0.29], [4.63, 1.53, 4.42], [4.22, 7.24, 4.14], [6.61, 9.77, 3.57], [10.02, 0.52, 9.74], [4.95, 4.59, 5.24], [3.13, 2.12, 6.5], [5.15, 0.41, 8.5], [9.85, 5.36, 4.51], [2.16, 6.92, 9.15], [2.11, 4.85, 3.91], [0.32, 10.22, 2.39], [1.48, 0.48, 5.28], [1.77, 7.19, 1.9], [1.03, 7.88, 4.42], [3.84, 4.37, 8.36], [10.34, 9.57, 7.34]], "B": [[3.25, 7.64, 6.4], [10.04, 6.18, 10.22], [10.03, 5.32, 1.7], [5.29, 3.3, 2.38], [6.78, 0.81, 6.0], [5.98, 8.29, 8.44], [5.41, 6.4, 6.86], [8.75, 3.87, 7.6], [1.45, 2.23, 2.87], [6.23, 5.61, 2.79], [2.51, 0.1, 8.18], [7.59, 5.17, 6.11], [8.16, 0.23, 1.42], [5.72, 3.59, 10.16], [4.31, 8.85, 2.33], [1.24, 2.59, 0.3], [8.65, 1.43, 7.19], [1.74, 9.36, 10.39], [5.63, 10.36, 0.84], [2.59, 4.81, 0.33]], "O": [[10.12, 9.15, 9.11], [4.57, 9.52, 1.18], [0.91, 4.66, 5.28], [4.94, 9.17, 3.52], [4.9, 9.09, 8.29], [9.88, 7.09, 4.87], [4.59, 7.38, 6.04], [8.14, 2.64, 7.52], [6.98, 4.02, 9.91], [1.3, 2.02, 6.09], [6.22, 0.74, 4.71], [8.98, 0.03, 2.48], [2.46, 10.0, 9.43], [8.51, 0.6, 0.2], [3.19, 5.51, 9.6], [3.65, 5.48, 4.46], [6.04, 6.99, 7.95], [2.22, 3.54, 0.04], [3.46, 7.8, 2.49], [0.65, 1.94, 9.7], [3.5, 1.02, 7.91], [5.64, 0.71, 10.15], [5.74, 4.3, 3.32], [4.59, 5.23, 7.05], [10.07, 4.01, 7.71], [2.06, 8.04, 0.21], [8.15, 0.79, 6.06], [0.04, 6.6, 1.27], [2.63, 7.41, 7.56], [6.35, 5.75, 5.79], [3.26, 0.75, 5.19], [1.65, 10.1, 7.2], [7.6, 8.76, 4.43], [8.7, 6.67, 9.87], [5.23, 3.64, 1.07], [4.89, 2.09, 2.82], [9.96, 4.74, 2.87], [5.7, 6.69, 3.34], [4.87, 3.26, 9.16], [2.63, 8.05, 5.22], [9.0, 8.36, 7.09], [1.0, 8.71, 2.87], [2.21, 3.17, 3.42], [7.08, 8.76, 9.11], [0.91, 2.23, 1.61], [9.59, 4.77, 0.47], [8.36, 4.75, 5.1], [9.61, 0.76, 7.87], [7.9, 4.96, 7.42], [0.18, 9.51, 5.39], [7.17, 5.62, 1.82], [2.41, 5.49, 1.44], [0.58, 6.26, 9.26], [1.12, 0.99, 3.52], [2.61, 3.6, 7.41], [4.52, 2.91, 5.55], [6.02, 0.91, 7.08], [0.83, 10.11, 0.7], [1.47, 6.42, 3.51], [6.76, 10.33, 1.78]]}}, "density": {"method": "The volume that VASP's r²SCAN+rVV10 gave after the learned potential's quench.", "known_error": "It was 4% from the measured density (root mean square) in 45 oxide glasses and dense films.", "g_per_cm3": 2.53}, "thermal_conductivity": {"method": "Calculated by the harmonic theory of Allen and Feldman, in r²SCAN+rVV10 without spin, by our plane-wave PAW DFT code. That relaxed the cell's atoms again at its volume, to 0.003 eV/Å, and found its force constants by perturbation theory, at 500 eV and Γ. They were interpolated to 4×4×4 wavevectors, with the long-ranged forces of the Born charges. A mode's diffusivity sums its couplings to the others by the heat flux, and we gave that sum's delta function a Gaussian's standard deviation of 1.8 meV, which is four spacings of the lower half of the modes. The modes have Bose–Einstein statistics, and the structure is frozen at every temperature. Anharmonicity, the long free paths of sound waves, any electrons' heat and a film's interfaces are left out.", "known_error": "It usually reads low, and it failed its check on films. For about 55 bulk oxide glasses at room temperature, it gave a median 0.8 of the measured value, and 0.65 to 1.1 for eight in ten. About a quarter of those were measured as diffusivities, which we multiplied by our own heat capacities. For 19 oxide and nitride films the median was 0.8 too, but that range was 0.5 to 1.6, and it predicted the changes between one laboratory's films no better than assuming none. In–Zn and In–Ga–Zn oxides read 0.45 to 0.75, and no oxide of Hf or Zr could be checked. Other temperatures are nearly unchecked, and the cold values can be much lower still, as Si₃N₄'s was at 100 K.", "at_300_k_w_per_m_k": 0.908, "along_x_y_and_z_at_300_k_w_per_m_k": [0.914, 0.829, 0.982], "by_temperature_w_per_m_k": {"100 K": 0.404, "150 K": 0.588, "200 K": 0.727, "250 K": 0.83, "300 K": 0.908, "400 K": 1.02, "500 K": 1.08, "600 K": 1.13}}, "dielectric_response": {"method": "Perturbation theory in r²SCAN+rVV10 by our DFT code, on a shifted 2×2×2 mesh, with the ions' part from the harmonic modes at Γ. One soft mode can dominate that part in a cell.", "known_error": "These weren't themselves checked against measurements. In 356 oxide cells both constants were a median 2% above those of a method in VASP, whose static constant erred by about 25% against measured oxides. That one was 1.6 to 1.8 times too high for five of nine films with much La or Zr, and only 0.4 to 0.6 of the four highest measured constants, those of Nb₂O₅, SrTa₂O₆, LaLuO₃ and a bismuth borate.", "electronic_dielectric_constant": 2.49, "static_dielectric_constant": 5.8, "mean_born_charges_e": {"Al": 2.79, "B": 2.22, "O": -1.67}}, "run_times": ["r²SCAN+rVV10 relaxation, perturbation theory with a field and Allen–Feldman sums in our DFT code (100 atoms): 352 s on 16 vCPUs (AMD EPYC)."]}